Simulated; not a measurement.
{"formula": "RbBiGeS4", "space_group": "P2_1/c", "property": "a U for most anions' p and metals' d shells, and the gap", "method": {"name": "ACBN0, starting from the crystal as relaxed in r²SCAN+rVV10", "program": "Octopus 16.4; Quantum ESPRESSO 7.5", "run_in": "PBEsol+U by ACBN0", "as_run": ["Octopus calculated a U, less its J, for each shell below, from its own orbitals and occupations by ACBN0, self-consistently in PBEsol, without spin or spin–orbit coupling and with no atom moved."], "by_quantity": ["band gap: PBEsol with ACBN0's U's"], "in_general": "ACBN0 gives most anions' p shells and most metals' filled or filling d shells a U, from their Hartree–Fock energy, self-consistently in PBEsol without spin–orbit coupling. Its orbitals aren't orthogonalised, which can change gaps by 1 eV. A magnet starts from its ground state's order, and its orbitals' states aren't searched. On 67 crystals, four magnetic, our tests missed measured gaps by 0.5 eV on average, and by up to 2.4. Octopus calculates the U's and the bands, and Quantum ESPRESSO checks the gap with the same U's. Our own scripts read the gaps from them."}, "notes": ["Octopus calculated a U, less its J, for each shell below, from its own orbitals and occupations by ACBN0, self-consistently in PBEsol, without spin or spin–orbit coupling and with no atom moved.", "The band edges were sought on the k-mesh, and at the ground state's own edges and nearest valleys."], "structure": {"cell": {"a": 6.57, "b": 6.784, "c": 17.804, "beta": 108.32}, "sites": [["Rb", "4e", 0.225, 0.2505, 0.466], ["Bi", "4e", 0.2626, 0.2052, 0.2205], ["Ge", "4e", 0.2936, 0.7306, 0.8413], ["S", "4e", 0.0859, 0.7527, 0.4167], ["S", "4e", 0.0858, 0.6734, 0.7174], ["S", "4e", 0.4735, 0.5124, 0.1355], ["S", "4e", 0.5025, 0.0037, 0.1445]], "relaxed_in": "r²SCAN+rVV10", "starting_structure": "a measured one from the Crystallography Open Database"}, "values": {"band_gap_by_ACBN0_in_eV": 2.4, "mean_U_of_the_most_electronegative_anion's_p_shell_by_ACBN0_in_eV": 4.1}, "notes_on_the_results": {"notes": ["Hubbard U: Bi 5d 15.60, Ge 3d 20.74, S1 3p 4.09, S2 3p 4.17, S3 3p 4.13 and S4 3p 4.04 eV. No other shell gets one. A state counts towards a U by its share on that shell, so the U is smaller, often by half, where the shell's band mixes with another.", "Band gap: those U's give 2.40 eV (Quantum ESPRESSO, which checks it, gives 2.43 eV). It is indirect, and the least direct one is 2.47 eV. In plain PBEsol, on the same structure, the gap is 1.75 eV."]}, "run_times": {"this_calculation": ["Octopus, PBEsol ACBN0 self-consistent DFT+U ground state with a second run without U (28 atoms, 2×2×2 k-mesh, 40×40×100 real-space grid): 2.4 h on 32 vCPUs (Intel Xeon)."]}}